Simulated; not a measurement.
{"formula": "K2MnCl4·2H2O", "space_group": "I-42m", "property": "effective masses", "method": {"name": "r²SCAN+U without spin–orbit coupling or phonons, as the bare bands' conductivity masses, averaged over each edge's carriers at 300 K", "program": "The DFT code and BoltzTraP2 26.3.1", "known_error": "We have no test on magnets, whose masses depend strongly on the functional and the U."}, "notes": ["A carrier's mass is the harmonic mean over directions.", "The distance to the next band is the least at one k-point, among the states within 0.1 eV of the edge.", "The moments are held in their order, which a real crystal may have lost at 300 K. Another order, even of nearly the same energy, can halve or double a heavy mass.", "Values are capped at 50 mₑ. A heavier mass is only rough, and the interpolation's noise can make it far too light.", "These masses can depend strongly on the U, and with the same U two codes differed by a quarter in one of our tests. Real carriers in such a crystal may hop as small polarons, which are left out.", "The remaining notes are on the crystal's structure and ground state.", "In our tests on five chlorides and bromides, the gap in r²SCAN with a U was up to 1.5 eV too narrow.", "r²SCAN+U can choose the wrong magnetic order, or give one to a crystal that really has none."], "values": {"electron_mass_mₑ": 0.42, "electron_masses_by_direction_mₑ": {"in the ab plane": 0.41, "along c": 0.43}, "electron_density_of_states_mass_mₑ": 0.41, "effective_density_of_conduction_states_at_300_K_per_cm3": 6.7e+18, "distance_to_the_next_conduction_band_of_its_spin_eV": 0.25, "hole_mass_mₑ": 2.7, "hole_masses_by_direction_mₑ": {"in the ab plane": 1.8, "along c": "over 50"}, "hole_density_of_states_mass_mₑ": 4.3, "effective_density_of_valence_states_at_300_K_per_cm3": 2.3e+20, "distance_to_the_next_valence_band_of_its_spin_eV": 0.49}, "structure": {"cell": {"a": 7.365, "c": 8.148}, "sites": [["K", "4d", 0, 0.5, 0.25], ["Mn", "2a", 0, 0, 0], ["O", "4e", 0, 0, 0.2672], ["H", "8i", 0.0748, 0.0748, 0.3387], ["Cl", "8i", 0.2437, 0.2437, 0.9972]], "relaxed_in": "r²SCAN+U (U = 1.7 eV on Mn)", "starting_structure": "a calculated one from the Materials Project"}, "ground_state": {"method": "r²SCAN+U", "program": "dft", "energy_above_hull_meV_per_atom": 11, "magnetic_order": "antiferromagnetic"}, "notes_on_the_results": {"notes": ["Holes: 1.82 mₑ in the ab plane and 46000 along c, with a harmonic mean of 2.74. Their density-of-states mass, with all bands and valleys, is 4.32 mₑ. At the edge's own wavevector, the next band of its spin lies 0.70 eV lower. Among the states within 0.1 eV of the edge, that vertical distance falls to about 0.49 eV.", "The magnetic cell is twice as large as the crystal's primitive cell. That folds the bands, so the next band can be the same one, brought from another wavevector."]}, "run_times": {"this_property": ["r²SCAN+U single point with band energies, 7 runs (26 atoms, 96 k-points, spin-polarised): from 12 s (bands at 1 k-point) to 2.3 min (bands at 98 k-points) on 16 vCPUs, summing to 8.6 min.", "BoltzTraP2, band interpolation and Boltzmann transport (26 atoms, 6 bands, 289 irreducible k-points): 6 s on 4 vCPUs (AMD EPYC).", "Together these used 2.3 vCPU-hours."]}}